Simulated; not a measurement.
{"formula": "Ba2Pt4Ge3Sb", "space_group": "P-4m2", "property": "Bader charges", "method": {"name": "r²SCAN, with Bader's analysis of the density", "program": "our DFT code", "known_error": "In our tests on over 100 crystals, our DFT code's and VASP's mean charges of an element differed by 0.01 e in the median, and by about 0.3 e at most, in perchlorates, where our DFT code's match a calculation with all the electrons."}, "notes": ["Sites are numbered by element in the order of the structure's list, and are given only where an element's atoms differ by 0.05 e or more.", "A Bader charge is not an oxidation state: in a salt it's usually smaller, and in an alloy it also counts how the atoms share the space.", "Our own script averages the atoms' charges, and gives any maximum of the density on a bond between two like atoms of a non-metal or metalloid to those atoms.", "Electrons between the atoms, as in an electride, count as an atom's unless the density has a maximum there.", "The values leave out spin–orbit coupling."], "structure": {"cell": {"a": 4.64, "c": 10.106}, "sites": [["Ba", "2g", 0, 0.5, 0.2476], ["Pt", "1a", 0, 0, 0], ["Pt", "1b", 0.5, 0.5, 0], ["Pt", "2g", 0, 0.5, 0.6297], ["Ge", "1c", 0.5, 0.5, 0.5], ["Ge", "2g", 0, 0.5, 0.8871], ["Sb", "1d", 0, 0, 0.5]], "relaxed_in": "r²SCAN", "starting_structure": "a calculated one from the Alexandria database"}, "values": {"mean_charges_e": {"Ba": 1.31, "Pt": -0.96, "Ge": 0.29, "Sb": 0.35}, "charges_of_unlike_sites_e": {"Pt1": -0.82, "Pt2": -0.82, "Pt3": -1.09, "Ge1": 0.22, "Ge2": 0.32}, "mean_basin_volumes_Å3": {"Ba": 23.8, "Pt": 24.3, "Ge": 17.2, "Sb": 21.2}}, "ground_state": {"method": "r²SCAN", "program": "our DFT code", "energy_above_hull_meV_per_atom": 52, "magnetic_order": "none"}, "run_times": {"this_property": ["Our DFT code, r²SCAN single point with Bader charges (10 atoms, 432 k-points): 52 s on 4 vCPUs (AMD EPYC)."]}}